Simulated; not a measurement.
{"fragment": "RhCl3", "formula": "RhCl3", "covered_by": "CH3*, 8 in the cell, or 7.9 a nm²", "face": "RhAl(110)", "about": "Part of a network of reactions for the thermal atomic layer deposition of RhAl on itself. The slab was cut from the crystal at rev-vdW-DF2's lattice (a = 2.990 Å), and is 6.4 Å thick, with its lowest 50% of atoms held and Al and Rh outermost. In rev-vdW-DF2 it had the lowest surface energy of 8 endings of 5 low-index faces that aren't polar, each in its smallest cell, at chemical potentials midway between those of the film's equilibria with its two neighbouring solids. In rev-vdW-DF2's tests of this slab with Cl, CO and an adatom, a finer k-mesh than the energies' moved an energy of adsorption by up to 0.04 eV (2.3%), a wider cell (where the site was the same) by 0.009 eV (0.5%), and more held layers by 0.06 eV (3.7%), where the percentages are of those energies' mean size.", "method": "Plane-wave PAW DFT in our DFT code. rev-vdW-DF2 made the structures and vibrations, from starts that learned potentials proposed, and r²SCAN+rVV10, optB88-vdW and RPBE are single points on those structures. optB88-vdW is close kin to rev-vdW-DF2, so their agreement shows little. RPBE has no dispersion, so it binds large fragments too weakly, to the slab and to each other. A star marks what is adsorbed. Energies are electronic, with no zero-point energy unless they say so. PET-MAD ran with D3 dispersion. The slab is Al32Rh32, with its lowest 32 atoms held, in a cell of 1.01 nm² by 25 Å, with a dipole correction. Its k-mesh is 2×2 shifted for structures and 3×3 for energies, which are extrapolated from a Gaussian smearing of 0.2 eV. Each energy had a search for lower electronic states. rev-vdW-DF2's also tested for a magnet, and the other methods have spin only where it found one. In a bond or a structure the slab's atoms are marked (s) and the layer's (l), and z is from the slab's highest atom under the layer alone. Atoms count as bonded within 1.22 times the sum of their covalent radii plus 0.1 Å, and hollows of different stacking aren't told apart. Wavenumbers are with the slab held still, so by the reduced mass the stretch of a bond to one of its atoms is too low, by up to about half where that atom is much the lighter. The layer is held still too, so the stretch of a heavy atom's bond to one of its light atoms can be several times too low. The layer's copies are spectators, and whatever the equation names is added to them. Every structure has that same count, which stay whole on the slab but are arranged anew, and its energy is taken against the layer alone, as its own search arranged it, which needn't be the lowest way. What is added can squeeze the spectators into the rest of a small cell, which can cost more than on a wide face at this coverage. Only a metal atom that is added, bare or in a complex, may bond to spectators, and not if one of its ligands is their like. Any other bond to one counts as another species, and so as another step. Whether such a layer would form, or last at a process's temperature, isn't tested here.", "the_layer_alone_in_rev-vdW-DF2": {"copies_by_their_bonds": {"C to 1 Rh": 8}}, "known_errors": ["Against 9 binding energies of H, O and small molecules on Ru, Rh and Ir, derived from measurements, the mean absolute error was 0.33 eV (29% of the mean size) in rev-vdW-DF2, 0.49 (43%) in r²SCAN+rVV10, 0.33 (29%) in optB88-vdW and 0.29 (25%) in RPBE. In rev-vdW-DF2, all of them were too strong. RPBE's error is mostly that of NH₃ and two alkanes, which it binds too weakly or not at all. In rev-vdW-DF2, 7 differences between them of over 0.2 eV (0.61 on average) were 25% off, and 100% had the right sign. So rev-vdW-DF2 missed our pass mark (0.2 eV and 25%, with differences under 50% off and 85% right in sign). Trends between faces are barely tested. No measured case had a halogen, a precursor or a large ligand, or was on Mo or a compound.", "In all 26 whole reactions that were checked against tabulated enthalpies (of metal halides, carbonyls and RuO₄), all four methods put the way from the gaseous precursor to the film too far uphill, by a mean 1.6 to 1.9 eV a molecule (47% to 57% of the mean size). Their spread doesn't show this error, and how it's shared among the steps is unknown.", "That check is of clean faces. Among spectators only two values were checked, water's binding among O on Ru and CO's barrier to burning among O on Rh (with 0.44 of a layer, against the measured 0.5), and the mean absolute error was 0.18 eV (20% of the mean size) in rev-vdW-DF2, 0.33 (37%) in r²SCAN+rVV10, 0.18 (21%) in optB88-vdW and 0.27 (30%) in RPBE. These are too few for a pass.", "A lower arrangement may exist. A fragment that is no step's reactant has seldom had such a start.", "Of 161 random states and tops on covered faces, a search twice as long from another seed found one lower by over 0.1 eV for 29 (18%), by 1.12 eV at most, and only a higher one for 25. It found one for 1 of the 2 that had none.", "In 14 random cases with no spin in the narrower cells, VASP's r²SCAN+rVV10 gave the saddles' heights over their two ends within 0.008 eV of this program's on average (1.0% of their mean size), and 0.04 eV at worst."], "search": "The learned potential PET-MAD relaxed 56 starts, and then 32 changes to the lowest. The starts brought the free molecule down onto the layer or into a hole in it, or took its poses from the clean face, so a lower form may lie behind a barrier. Some were set aside, as a spectator rose out of contact with the slab (17 starts); it broke up (1 start). Another learned potential relaxed the lowest again. DFT relaxed 6 of the proposed structures.", "reaction": "RhCl3(g) → RhCl3*", "its_energy_eV": {"covered": {"rev-vdW-DF2": -2.0, "r²SCAN+rVV10": -2.61, "optB88-vdW": -1.77, "RPBE": 0.69, "range": "3.30 eV, 187% of their mean size (0.84 eV without RPBE)", "signs": "differ, but only by RPBE's"}, "clean": {"rev-vdW-DF2": -4.64, "r²SCAN+rVV10": -4.97, "optB88-vdW": -4.6, "RPBE": -3.01}}, "rise_from_the_clean_face_eV": {"rev-vdW-DF2": 2.64, "r²SCAN+rVV10": 2.36, "optB88-vdW": 2.83, "RPBE": 3.7, "range": "1.34 eV, 46% of their mean size (0.47 eV without RPBE)", "signs": "agree"}, "in_rev-vdW-DF2": {"bonded": "Rh to 2 Al and 2 Rh; Cl to 1 Rh; Cl to 1 Al and 1 Rh", "bonded_on_the_clean_face": "Rh to 2 Al and 1 Rh; Cl to 1 Rh; Cl to 1 Al and 1 Rh (×2)", "bonds_to_the_slab_Å": {"Rh1–Al(s)": [2.42, 2.47], "Rh1–Rh(s)": [2.75, 3.05], "Cl3–Rh(s)": [2.49], "Cl4–Al(s)": [2.5], "Cl4–Rh(s)": [2.5]}, "own_bonds_Å": {"Rh1–Cl2": 2.35, "Rh1–Cl3": 2.27, "Rh1–Cl4": 2.37}, "bader_charge_e": -1.7, "bader_charges_e": {"Rh1": -0.3, "Cl2": -0.49, "Cl3": -0.4, "Cl4": -0.51}, "work_function_eV": {"the_layer_alone": 4.65, "with_it": 5.32}, "wavenumbers_cm-1": "71 89 111 128 133 144 168 177 200 283 302 343", "to_the_nearest_spectators_Å": ["Cl3–H(l) 2.23", "Cl3–H(l) 2.45", "Rh1–H(l) 2.63"], "structure_Å": "Rh1 0.00 0.00 1.89; Cl2 0.79 -0.04 4.11; Cl3 -1.27 1.82 2.37; Cl4 -0.08 -2.36 2.09; Al(s) 1.15 1.23 0.09; Al(s) -0.74 -1.25 -0.04; Rh(s) -1.46 1.27 -0.05; Rh(s) 2.01 -1.20 -0.07; Rh(s) 0.40 -3.73 0.05; H(l) -1.59 3.96 1.86; H(l) -3.35 3.11 2.28; H(l) 2.38 -0.98 2.43"}, "doubts": ["Some of these results are doubtful; see the notes after them."], "notes_on_the_results": {"doubts": ["In rev-vdW-DF2 1 of 6 starts of RhCl3* didn't stay as they were. The lowest of those bonded to a spectator, or changed or pushed off one, 0.85 eV below the given state, which may be short-lived.", "In rev-vdW-DF2 3 of 6 starts of RhCl3* on the clean face didn't stay as they were. The lowest of those became RhCl2* + Cl*, 0.70 eV below the given state, which may be short-lived.", "On PET-MAD 102 of 112 starts of RhCl3* on the clean face broke up, so it may split as it lands. Its state is only the lowest that stayed whole."]}, "run_times": ["a search for a fragment's layers with the learned potential PET-MAD (120 atoms): 3,419 s on 16 vCPUs (AMD EPYC).", "anneals by molecular dynamics, and relaxations with a learned potential, and not DFT (96 atoms): 130 s on one shared H100.", "relaxations with a learned potential, and not DFT, 2 runs (96 to 100 atoms): 2 to 3 s each on one shared H100.", "rev-vdW-DF2 relaxation of a slab in our DFT code, 10 runs (96 to 100 atoms): 85 to 270 s each on 16 vCPUs (AMD EPYC).", "rev-vdW-DF2 single point on a slab in our DFT code, with a search for lower electronic states, 6 runs (96 to 100 atoms): 20 to 415 s each on 16 vCPUs (AMD EPYC, Intel Xeon).", "a search for a fragment's poses with the learned potential PET-MAD (68 atoms): 1,139 s on 16 vCPUs (Intel Xeon).", "a search for a fragment's poses among spectators with the learned potential PET-MAD (100 atoms): 704 s on 16 vCPUs (AMD EPYC).", "r²SCAN+rVV10 single point on a slab in our DFT code, with a search for lower electronic states, 3 runs (96 to 100 atoms): 149 to 441 s each on 16 vCPUs (Intel Xeon).", "optB88-vdW single point on a slab in our DFT code, with a search for lower electronic states, 3 runs (96 to 100 atoms): 53 to 429 s each on 16 vCPUs (Intel Xeon).", "RPBE single point on a slab in our DFT code, with a search for lower electronic states, 3 runs (96 to 100 atoms): 37 to 131 s each on 16 vCPUs (AMD EPYC, Intel Xeon).", "rev-vdW-DF2 force constants of an adsorbate by finite differences in our DFT code (100 atoms): 336 s on 16 vCPUs (Intel Xeon).", "rev-vdW-DF2 relaxation with a molecule's height held in our DFT code, with the learned potential PET-MAD choosing the steps (100 atoms): 352 s on 16 vCPUs (Intel Xeon)."]}